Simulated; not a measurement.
{"formula": "Cu2CdSiTe2S2", "space_group": "Fmm2", "property": "point defect", "of": {"defect": "interstitial H"}, "method": {"name": "HSE06 supercell at one k-point, with the atoms held where r²SCAN left them after a search in PBEsol, and corrected for its size", "program": "VASP 6.6.1, with our DFT code for the band gap and the permittivities, and pydefect 0.10.1 for the correction", "known_error": "Hydrogen's levels were 0.09 eV from measured ones on average in eight semiconductors."}, "notes": ["Charges from +1 to −1 were calculated, in a supercell of 48 atoms whose images lie 10.7 Å apart. There, at one mean-value k-point, away from Γ, VASP relaxed twelve defect structures with PBEsol, and then, with r²SCAN, the best at each charge that the defect held. A relaxation stops, often at its first step in the second functional, once it is predicted to gain under 4 meV more in the first or 8 meV in the second, and that gain is counted. One that runs out of steps may have up to 50 meV left. The size correction (after Kumagai and Oba) uses a static permittivity of 10.9 to 12.3 by axis.", "Only its likeliest places were calculated, so a lower one may have been missed. Only the nearest neighbours are listed, so longer bonds may be left out.", "The remaining notes are on the crystal's structure and ground state.", "r²SCAN puts Cu's and Ag's filled d levels too high, so such a compound's gap is typically 0.6 to 1.1 eV too narrow, and can close."], "structure": {"cell": {"a": 8.194, "b": 8.265, "c": 11.006}, "sites": [["Cu", "8b", 0.25, 0.25, 0], ["Cd", "4a", 0, 0, 0.2079], ["Si", "4a", 0, 0, 0.7114], ["Te", "8c", 0, 0.231, 0.859], ["S", "8d", 0.2143, 0, 0.5947]], "relaxed_in": "r²SCAN", "starting_structure": "a calculated one from the Open Quantum Materials Database"}, "values": {"host_band_gap_eV": 1.17, "stable_charges": [1, -1], "transition_levels": [{"charges": "+1/-1", "above_valence_band_eV": 0.66, "below_conduction_band_eV": 0.51}]}, "ground_state": {"method": "r²SCAN", "program": "our DFT code", "energy_above_hull_meV_per_atom": 77, "magnetic_order": "none"}, "notes_on_the_results": {"notes": ["VASP then ran HSE06 on two of the defect's structures and on the perfect cell, with the atoms held. Those are the states that were stable in r²SCAN or might become so, and the hybrid hasn't tested any other charge. The valence-band top is the perfect cell's highest level, moved by r²SCAN's step from its k-point to the true top, and the gap of 1.2 eV is HSE06's by our DFT code. These values leave out spin–orbit coupling, which narrows the ground state's gap by 0.02 eV.", "As the Fermi level rises through the gap, the defect's charge goes from +1 to −1. (+1/−1) lies 0.66 eV above the valence-band top and 0.51 eV below the conduction-band bottom. It takes more than one electron at once (negative U), and there the charge 0 lies 0.49 eV higher by a hydrogen-like estimate.", "Counting from the valence-band top, the study from r²SCAN's energies, in the same gap, has (+1/−1) at 0.57 eV.", "At a charge of +1, it has 1 S at 1.34 Å, and one Cd atom has moved 1.3 Å away from it. At a charge of −1, it has 1 Si at 1.54 Å."]}, "run_times": {"this_property": ["Our DFT code, r²SCAN single point (8 atoms, 4×4×4 k-mesh): 12 s on 4 vCPUs (AMD EPYC).", "Our DFT code, HSE06 single point with band energies (8 atoms, 75 k-points, bands at 1 k-point): 56 s on 16 vCPUs (AMD EPYC).", "Our DFT code, r²SCAN single point with band energies (8 atoms, 5×5×5 k-mesh, bands at 4 k-points): 17 s on 4 vCPUs (AMD EPYC).", "Our DFT code, r²SCAN DFPT Γ-point phonons, permittivity and Born charges with their ground state (8 atoms, 200 k-points, further k-points of its own for the field's response): 84 s on 16 vCPUs (AMD EPYC).", "pydefect, finite-size charge corrections, 14 runs: 2 s each on 4 vCPUs (AMD EPYC), summing to 28 s.", "Its runs, timed or not, include those on the perfect crystal, and the semilocal search for the defect's structures."]}}